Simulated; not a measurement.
{"formula": "LaRh2B", "space_group": "P6_222", "property": "relaxed structure and formation energy", "method": {"name": "r²SCAN", "program": "dft", "known_error": "On alloys and other crystals with few anions or none in our tests, it missed measured formation enthalpies by 0.05 eV per atom and volumes by 1.5% on average. Its competing phases and elements may have used any of our builds. Put on one zero, their energies agreed within 0.13 meV per atom in nine of ten, but about one magnetic run in fifty ended in another state."}, "notes": ["A learned potential took the relaxation's first steps, and DFT finished it. No distortion of lower symmetry was looked for, except any that an order of spins or orbitals brings, so the crystal may be unstable against one.", "The hull is built from a list of measured and predicted phases of these elements, in the same method. Most of those were relaxed by a learned potential and then loosely by DFT, which in a few left the potential's cell as it was.", "In our tests the cohesive energies of 22 transition metals missed by 0.4 eV per atom on average, and a compound carries its elements' errors in proportion.", "The states at the Fermi level are averaged over about 0.1 eV.", "The formation energy is relative to double hcp La, fcc Rh and α-rhombohedral B.", "Our list of phases has no other structure of this formula, so none was compared."], "values": {"formation_energy_eV_per_atom": -0.684, "energy_above_hull_meV_per_atom": 81, "cohesive_energy_eV_per_atom": 5.94, "band_gap_eV": 0.0, "states_at_fermi_level_per_eV_per_atom": 0.44, "unenhanced_sommerfeld_coefficient_mJ_per_K2_per_mol_of_atoms": 1.04, "density_g_per_cm3": 8.89, "volume_Å3_per_atom": 16.61, "magnetic_order": "none", "dimensions_of_bonding": 3, "is_polar": false, "nearest_neighbours_Å": {"Rh–B": 2.13, "La–Rh": 2.98}, "neighbours": {"La": "10 Rh (4 at 2.98, 4 at 3.15 and 2 at 3.48 Å), 4 B at 3.07 Å and 4 La at 3.71 Å [2 more B at 3.62 Å]", "Rh": "2 B at 2.13 Å (121° apart), 3 Rh (2 at 2.79 and 1 at 2.80 Å) and 5 La (2 at 2.98, 2 at 3.15 and 1 at 3.48 Å) [4 more Rh at 3.42 to 3.50 Å]", "B": "4 Rh at 2.13 Å and 4 La at 3.07 Å"}, "lowest_mixture_of_other_formulas": [{"formula": "La2Rh5B4", "space_group": "Fmmm", "share_of_atoms": 0.55, "formation_energy_eV_per_atom": -0.762, "structure_is_from": "the Materials Project"}, {"formula": "LaRh3B", "space_group": "Pm-3m", "share_of_atoms": 0.25, "formation_energy_eV_per_atom": -0.733, "structure_is_from": "the Materials Project"}, {"formula": "LaRh", "space_group": "P6_3/mmc", "share_of_atoms": 0.2, "formation_energy_eV_per_atom": -0.812, "structure_is_from": "Alexandria"}], "energy_above_that_mixture_meV_per_atom": 81}, "structure": {"cell": {"a": 5.635, "c": 7.245}, "sites": [["La", "3c", 0.5, 0, 0], ["Rh", "6i", 0.1435, 0.287, 0], ["B", "3d", 0.5, 0, 0.5]], "relaxed_in": "r²SCAN", "before_relaxation": {"source": "a calculated one from the Alexandria database", "space_group": "P6_222", "cell": {"a": 5.623, "c": 7.385}, "sites": [["La", "3c", 0.5, 0, 0], ["Rh", "6i", 0.1442, 0.2884, 0], ["B", "3d", 0.5, 0, 0.5]]}}, "notes_on_the_results": {"notes": ["No lower state came from starting with parallel spins."]}, "run_times": {"relaxation_and_ground_state": ["The learned potential PET-MAD, first guess at the structure, which DFT may not use (12 atoms): 14 s on 4 vCPUs (AMD EPYC).", "r²SCAN single point, 5 runs (12 atoms): from 15 s (245 k-points, light settings) to 33 s (567 k-points) on 4 vCPUs (Intel Xeon), summing to 1.9 min.", "r²SCAN relaxation (12 atoms, 245 k-points, 5 steps): 11 s on 16 vCPUs (Intel Xeon).", "r²SCAN single point with band energies (12 atoms, 294 k-points, bands at 109 k-points): 23 s on 16 vCPUs (Intel Xeon).", "Together these used 18 vCPU-minutes."]}}